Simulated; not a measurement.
{"formula": "TiCuGe", "space_group": "Pnma", "property": "surface energy and work function", "of": {"face": "(0 0 1)", "terminations": ["half a plane of Cu, with Cu at 0.97 Å beneath it as cut", "half a plane of Cu, with Ge at 0.36 Å beneath it as cut"]}, "method": {"name": "r²SCAN on a slab", "program": "dft", "known_error": "In our r²SCAN tests, work functions were 0.2 eV too low on average and up to 0.7 (37 faces of 16 crystals), and five elements' mean surface energies within 21% of measurement; compounds' are untested."}, "notes": ["The surface stress is rough: in our test on one face of a metal, it went from 0.8 to 1.9 N/m with the mesh and the thickness.", "The cut leaves half of one plane on each side, and a face that ends in a whole plane can have very different values.", "The cut breaks 21.0 Ti–Cu (2.83 to 2.94 Å), 16.8 Cu–Ge (2.38 to 2.47 Å), 8.4 Ti–Ge (2.66 Å), 8.4 Ti–Ti (3.29 Å) and 4.2 Cu–Cu (2.87 Å) bonds per nm², for the two new faces together.", "The slab's two sides differ, so its energy and stress are their means, and any pair of numbers is in the order of the terminations.", "The slab is bare and stoichiometric. A learned potential (PET-OMat) chose its cut and starting positions, from which r²SCAN relaxed it, with its middle held. A reconstruction may have been missed, and no other thickness was tried.", "The remaining notes are on the crystal's structure and ground state.", "A real form can lie above another if it is made at high pressure or temperature. DFT can also misrank two forms, as r²SCAN puts rutile above anatase, and hcp Co above bcc."], "values": {"mean_surface_energy_J_per_m2": 1.83, "work_function_eV": [4.31, 4.38], "mean_tensile_surface_stress_averaged_over_directions_N_per_m": 2.0, "outer_atoms_move_out_from_slab_middle_A": [{"Cu": -0.32}, {"Cu": -0.08}]}, "structure": {"cell": {"a": 6.263, "b": 3.799, "c": 7.246}, "sites": [["Ti", "4c", 0.0212, 0.25, 0.1847], ["Cu", "4c", 0.1526, 0.25, 0.5672], ["Ge", "4c", 0.2632, 0.25, 0.8832]], "relaxed_in": "r²SCAN", "starting_structure": "a calculated one from the Materials Project", "slab": {"atoms": 48, "thickness_A": 14.5, "surface_cell": {"a": 3.8, "b": 12.53, "gamma": 90.0}}}, "ground_state": {"method": "r²SCAN", "program": "dft", "energy_above_hull_meV_per_atom": 22, "magnetic_order": "none"}, "notes_on_the_results": {"notes": ["Another cut of this face gives 1.78 J/m², as the mean of its two sides.", "Another cut of this face gives 1.85 J/m².", "The remaining notes are on the crystal's structure and ground state.", "The crystal lies 22 meV per atom above another structure of this formula, one built by analogy with a form of HfCuGe, in space group I4/mmm."]}, "run_times": {"this_property": ["The learned potential PET-OMat, first guess at the structure, which DFT may not use (12 atoms): 10 s on 4 vCPUs (Intel Xeon).", "The learned potential PET-OMat, screening and relaxations of candidate slabs, 3 runs (at most 112 atoms): from 61 s (1 face) to 4.1 min (13 faces) on 16 vCPUs, summing to 6.2 min.", "r²SCAN relaxation in a fixed cell, 5 runs (cell with vacuum): from 34 s (24 atoms, 50 k-points, 5 steps) to 3.0 min (48 atoms, 30 k-points, 5 steps) on 16 vCPUs, summing to 6.5 min.", "r²SCAN single point, 7 runs: from 18 s (12 atoms, 1,320 k-points) to 2.0 min (48 atoms, 75 k-points, cell with vacuum) on 16 vCPUs, summing to 7.5 min.", "r²SCAN single point, 2 runs (12 atoms): 60 s (1,215 k-points) and 1.9 min (1,296 k-points) on 4 vCPUs (Intel Xeon 6975P-C).", "Together these used 5.6 vCPU-hours.", "These runs were for 5 cuts of its faces together."]}}